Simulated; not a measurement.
{"formula": "Ni15PdZn4", "space_group": "P4/mmm", "property": "magnetic ground state among collinear orders", "method": {"name": "r²SCAN", "program": "dft", "known_error": "On metals of V to Ni other than oxides and halides in our tests, it told rightly whether a magnet has a net moment or is an antiferromagnet in 82 of 96, made strong magnets' net moments 14% too large on average, and gave moments to 13 of 22 that have no magnetic order. Its competing phases and elements may have used any of our builds. Put on one zero, their energies agreed within 0.13 meV per atom in nine of ten, but about one magnetic run in fifty ended in another state."}, "notes": ["The moments are spins alone, and a site's is that within a sphere whose radius is about 0.4 of its atom's shortest bond.", "A label such as Ni1 counts that element's sites, in the structure's order.", "Moments that are too large can reverse the polarisation's sign, as they do in iron.", "In our tests r²SCAN made most magnetic metals' net moments too large, a few by over half. A weak moment can be several times too large, and even a large one may not be real."], "caution": "Some of these results are doubtful; see the notes after them.", "structure": {"cell": {"a": 3.556, "c": 17.632}, "sites": [["Ni", "1a", 0, 0, 0], ["Ni", "2e", 0, 0.5, 0.5], ["Ni", "2g", 0, 0, 0.2023], ["Ni", "2g", 0, 0, 0.4008], ["Ni", "4i", 0, 0.5, 0.1036], ["Ni", "4i", 0, 0.5, 0.3017], ["Pd", "1c", 0.5, 0.5, 0], ["Zn", "2h", 0.5, 0.5, 0.2032], ["Zn", "2h", 0.5, 0.5, 0.4009]], "relaxed_in": "r²SCAN", "starting_structure": "a calculated one from the Alexandria database"}, "values": {"magnetic_order": "ferromagnetic", "kind_of_order_is_decided_in_this_method": true, "net_moment_μB_per_formula_unit": 7.67, "magnetisation_T": 0.4, "site_moments_μB": {"Ni1": 0.76, "Ni2": 0.51, "Ni3": 0.55, "Ni4": 0.52, "Ni5": 0.62, "Ni6": 0.49, "Pd": 0.23, "Zn1": -0.03}, "spin_polarisation_at_fermi_level_percent": -61, "list_of_orders": [{"order": "parallel spins", "energy_meV_per_magnetic_atom": 0}, {"order": "spins opposed in none of the Ni3–Ni5 pairs at 2.49 Å, none of the Ni5–Ni5 pairs at 2.51 Å, all of the Ni3–Ni4 pairs at 3.50 Å and none of the Ni1–Ni1 pairs at 3.56 Å (0.6 μB on only 73% of the Ni)", "energy_meV_per_magnetic_atom": 12.6}, {"order": "spins opposed in all of the Ni3–Ni5 pairs at 2.49 Å, none of the Ni5–Ni5 pairs at 2.51 Å, none of the Ni3–Ni4 pairs at 3.50 Å and none of the Ni1–Ni1 pairs at 3.56 Å", "energy_meV_per_magnetic_atom": 17.4}]}, "ground_state": {"method": "r²SCAN", "program": "dft", "energy_above_hull_meV_per_atom": 62}, "notes_on_the_results": {"notes": ["By their coarse meshes of k-points, the list's energies can be several meV off.", "The polarisation is averaged over about 0.1 eV, and is negative since it favours the minority spin.", "This is the lowest state found from 48 collinear starts. The list's distances and energies, per Ni, are from rougher runs with fewer k-points, on the structure relaxed from parallel spins. With the two compared states relaxed and with the full k-points, the best other state lies 12.6 meV per Ni higher. The list leaves out further states, from +43 up."]}}